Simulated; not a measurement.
{"formula": "HgIn2SnI4", "space_group": "C2/m", "property": "Bader charges", "method": {"name": "r²SCAN+rVV10, with Bader's analysis of the density", "program": "our DFT code", "known_error": "In our tests on over 100 crystals, our DFT code's and VASP's mean charges of an element differed by 0.01 e in the median, and by about 0.3 e at most, in perchlorates, where our DFT code's match a calculation with all the electrons."}, "notes": ["A Bader charge is not an oxidation state: in a salt it's usually smaller, and in an alloy it also counts how the atoms share the space.", "Our own script averages the atoms' charges, and gives any maximum of the density on a bond between two like atoms of a non-metal or metalloid to those atoms.", "The values leave out spin–orbit coupling.", "The remaining notes are on the crystal's structure and ground state.", "With spin–orbit coupling a gap in r²SCAN+rVV10 is usually too narrow, so it needn't be nearer the real one than the gap without."], "caution": "The crystal's structure or ground state is in some doubt; see the notes after the results.", "values": {"mean_charges_e": {"Hg": -0.09, "In": 0.65, "Sn": 0.97, "I": -0.55}, "mean_basin_volumes_Å3": {"Hg": 34.5, "In": 28.1, "Sn": 24.7, "I": 44.2}}, "structure": {"cell": {"a": 13.576, "b": 4.653, "c": 9.989, "beta": 112.21}, "sites": [["Hg", "2a", 0, 0, 0], ["In", "4i", 0.336, 0, 0.8246], ["Sn", "2d", 0, 0.5, 0.5], ["I", "4i", 0.1238, 0, 0.4183], ["I", "4i", 0.3376, 0, 0.1763]], "relaxed_in": "r²SCAN+rVV10", "starting_structure": "a calculated one from the Alexandria database"}, "ground_state": {"method": "r²SCAN+rVV10", "program": "our DFT code", "energy_above_hull_meV_per_atom": 22, "magnetic_order": "none"}, "notes_on_the_results": {"notes": ["The remaining notes are on the crystal's structure and ground state.", "At its size, the gap in r²SCAN+rVV10 is typically 20 to 40% too narrow, by our tests, and can be under half the real one."]}, "run_times": {"this_property": ["Our DFT code, r²SCAN+rVV10 single point with Bader charges (8 atoms, 144 k-points): 53 s on 4 vCPUs (Intel Xeon)."]}}